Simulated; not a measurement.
{"series": "A free film of a compound in the phase monoclinic (P2₁/c) with (-111) faces, 6 layers of cations thick, at its crystal's own lattice, with 2 × (H2O taken up) on each face of the cell, doped with 1 × (1 Al for the host's cation and 1 interstitial H) in the cell", "what_changes": "the compound", "about": "These values are gathered from the members' own records, and the series may have further members that aren't given here. A pair of members is compared in the methods that have both. The methods disagree on it if two put it in opposite orders, each by more than any stated margin, and it's otherwise too close to tell if one is within that margin. Signs are counted likewise. A percentage is null where the mean size is within the margin. Agreement between methods doesn't show that they're right.", "quantities": [{"quantity": "the segregation energy from the middle to the top layer, in eV for each atom of the first-named dopant", "methods_and_checks": ["Single points, in VASP unless another code is named, on r²SCAN+rVV10 structures that the learned potential PET-MAD searched, at 0 K with static nuclei. One-shot HSE06 is HSE06's energy and levels on r²SCAN+rVV10's orbitals, without self-consistency. Each member is in the lowest form that was found to keep its phase and its dopants' depth, and their sites in those needn't be alike. r²SCAN+rVV10's segregation energies, against 4 estimated from annealed surfaces (Y in ZrO2 and Al2O3, Ca in MgO and Mg in Al2O3): 143% off on average (our mark is 50%), and 3 are too large in size; 4 of 4 have the right sign. This missed our marks. Their trends across dopants, and the solution energies, are unchecked. A search with twice the effort, from another seed, found a lower form, by over 0.05 eV a cell, in 3 of 35 of the dopants' depths that keep their phase. The largest gain was 1.05 eV a cell, or 70% of their mean solution energy."], "members": [{"member": "HfO2", "r²SCAN+rVV10": -0.853, "r²SCAN": -0.841, "PBEsol": -0.701, "LDA": -0.666, "one-shot HSE06": -0.841}, {"member": "ZrO2", "r²SCAN+rVV10": -0.926, "r²SCAN": -0.907, "PBEsol": -0.91, "LDA": -1.022, "one-shot HSE06": -0.935}], "agreement": {"margin": 0.03, "all methods": {"on_each_member's_sign": {"agree": 2, "disagree": 0}, "on_each_pair's_order": {"agree": 1, "disagree": 0}}, "r²SCAN against r²SCAN+rVV10": {"on_each_member's_sign": {"agree": 2, "disagree": 0}, "on_each_pair's_order": {"agree": 1, "disagree": 0}, "mean_difference": 0.0155, "mean_absolute_difference_as_percent_of_the_mean_size": 1.7, "mean_absolute_difference_in_changes_between_members_as_percent_of_their_mean_size": 9.6}, "PBEsol against r²SCAN+rVV10": {"on_each_member's_sign": {"agree": 2, "disagree": 0}, "on_each_pair's_order": {"agree": 1, "disagree": 0}, "mean_difference": 0.084, "mean_absolute_difference_as_percent_of_the_mean_size": 9.4, "mean_absolute_difference_in_changes_between_members_as_percent_of_their_mean_size": 186.3}, "LDA against r²SCAN+rVV10": {"on_each_member's_sign": {"agree": 2, "disagree": 0}, "on_each_pair's_order": {"agree": 1, "disagree": 0}, "mean_difference": 0.0455, "mean_absolute_difference_as_percent_of_the_mean_size": 15.9, "mean_absolute_difference_in_changes_between_members_as_percent_of_their_mean_size": 387.7}, "one-shot HSE06 against r²SCAN+rVV10": {"on_each_member's_sign": {"agree": 2, "disagree": 0}, "on_each_pair's_order": {"agree": 1, "disagree": 0}, "mean_difference": 0.0015, "mean_absolute_difference_as_percent_of_the_mean_size": 1.2, "mean_absolute_difference_in_changes_between_members_as_percent_of_their_mean_size": 28.8}}}, {"quantity": "the segregation energy from the middle to the second layer, in eV for each atom of the first-named dopant", "methods_and_checks": ["Single points, in VASP unless another code is named, on r²SCAN+rVV10 structures that the learned potential PET-MAD searched, at 0 K with static nuclei. One-shot HSE06 is HSE06's energy and levels on r²SCAN+rVV10's orbitals, without self-consistency. Each member is in the lowest form that was found to keep its phase and its dopants' depth, and their sites in those needn't be alike. r²SCAN+rVV10's segregation energies, against 4 estimated from annealed surfaces (Y in ZrO2 and Al2O3, Ca in MgO and Mg in Al2O3): 143% off on average (our mark is 50%), and 3 are too large in size; 4 of 4 have the right sign. This missed our marks. Their trends across dopants, and the solution energies, are unchecked. A search with twice the effort, from another seed, found a lower form, by over 0.05 eV a cell, in 3 of 35 of the dopants' depths that keep their phase. The largest gain was 1.05 eV a cell, or 70% of their mean solution energy."], "members": [{"member": "HfO2", "r²SCAN+rVV10": -0.125, "r²SCAN": -0.092, "PBEsol": -0.119, "LDA": -0.177, "one-shot HSE06": -0.082}, {"member": "ZrO2", "r²SCAN+rVV10": -0.093, "r²SCAN": -0.062, "PBEsol": -0.104, "LDA": -0.163, "one-shot HSE06": -0.064}], "agreement": {"margin": 0.03, "all methods": {"on_each_member's_sign": {"agree": 2, "disagree": 0}, "on_each_pair's_order": {"agree": 0, "disagree": 0, "too_close_to_tell": 1}}, "r²SCAN against r²SCAN+rVV10": {"on_each_member's_sign": {"agree": 2, "disagree": 0}, "on_each_pair's_order": {"agree": 0, "disagree": 0, "too_close_to_tell": 1}, "mean_difference": 0.032, "mean_absolute_difference_as_percent_of_the_mean_size": 29.4, "mean_absolute_difference_in_changes_between_members_as_percent_of_their_mean_size": 6.3}, "PBEsol against r²SCAN+rVV10": {"on_each_member's_sign": {"agree": 2, "disagree": 0}, "on_each_pair's_order": {"agree": 0, "disagree": 0, "too_close_to_tell": 1}, "mean_difference": -0.0025, "mean_absolute_difference_as_percent_of_the_mean_size": 7.8, "mean_absolute_difference_in_changes_between_members_as_percent_of_their_mean_size": 53.1}, "LDA against r²SCAN+rVV10": {"on_each_member's_sign": {"agree": 2, "disagree": 0}, "on_each_pair's_order": {"agree": 0, "disagree": 0, "too_close_to_tell": 1}, "mean_difference": -0.061, "mean_absolute_difference_as_percent_of_the_mean_size": 56.0, "mean_absolute_difference_in_changes_between_members_as_percent_of_their_mean_size": 56.3}, "one-shot HSE06 against r²SCAN+rVV10": {"on_each_member's_sign": {"agree": 2, "disagree": 0}, "on_each_pair's_order": {"agree": 0, "disagree": 0, "too_close_to_tell": 1}, "mean_difference": 0.036, "mean_absolute_difference_as_percent_of_the_mean_size": 33.0, "mean_absolute_difference_in_changes_between_members_as_percent_of_their_mean_size": 43.7}}}, {"quantity": "the segregation energy from the second to the top layer, in eV for each atom of the first-named dopant", "methods_and_checks": ["Single points, in VASP unless another code is named, on r²SCAN+rVV10 structures that the learned potential PET-MAD searched, at 0 K with static nuclei. One-shot HSE06 is HSE06's energy and levels on r²SCAN+rVV10's orbitals, without self-consistency. Each member is in the lowest form that was found to keep its phase and its dopants' depth, and their sites in those needn't be alike. r²SCAN+rVV10's segregation energies, against 4 estimated from annealed surfaces (Y in ZrO2 and Al2O3, Ca in MgO and Mg in Al2O3): 143% off on average (our mark is 50%), and 3 are too large in size; 4 of 4 have the right sign. This missed our marks. Their trends across dopants, and the solution energies, are unchecked. A search with twice the effort, from another seed, found a lower form, by over 0.05 eV a cell, in 3 of 35 of the dopants' depths that keep their phase. The largest gain was 1.05 eV a cell, or 70% of their mean solution energy."], "members": [{"member": "HfO2", "r²SCAN+rVV10": -0.728, "r²SCAN": -0.749, "PBEsol": -0.582, "LDA": -0.49, "one-shot HSE06": -0.759}, {"member": "ZrO2", "r²SCAN+rVV10": -0.834, "r²SCAN": -0.845, "PBEsol": -0.806, "LDA": -0.859, "one-shot HSE06": -0.871}], "agreement": {"margin": 0.03, "all methods": {"on_each_member's_sign": {"agree": 2, "disagree": 0}, "on_each_pair's_order": {"agree": 1, "disagree": 0}}, "r²SCAN against r²SCAN+rVV10": {"on_each_member's_sign": {"agree": 2, "disagree": 0}, "on_each_pair's_order": {"agree": 1, "disagree": 0}, "mean_difference": -0.016, "mean_absolute_difference_as_percent_of_the_mean_size": 2.0, "mean_absolute_difference_in_changes_between_members_as_percent_of_their_mean_size": 9.4}, "PBEsol against r²SCAN+rVV10": {"on_each_member's_sign": {"agree": 2, "disagree": 0}, "on_each_pair's_order": {"agree": 1, "disagree": 0}, "mean_difference": 0.087, "mean_absolute_difference_as_percent_of_the_mean_size": 11.1, "mean_absolute_difference_in_changes_between_members_as_percent_of_their_mean_size": 111.3}, "LDA against r²SCAN+rVV10": {"on_each_member's_sign": {"agree": 2, "disagree": 0}, "on_each_pair's_order": {"agree": 1, "disagree": 0}, "mean_difference": 0.106, "mean_absolute_difference_as_percent_of_the_mean_size": 16.8, "mean_absolute_difference_in_changes_between_members_as_percent_of_their_mean_size": 248.1}, "one-shot HSE06 against r²SCAN+rVV10": {"on_each_member's_sign": {"agree": 2, "disagree": 0}, "on_each_pair's_order": {"agree": 1, "disagree": 0}, "mean_difference": -0.034, "mean_absolute_difference_as_percent_of_the_mean_size": 4.4, "mean_absolute_difference_in_changes_between_members_as_percent_of_their_mean_size": 5.7}}}, {"quantity": "the solution energy in the middle, against the dopants' and the host's own compounds and free H2O at 0 K, in eV for each atom of the first-named dopant", "methods_and_checks": ["Single points, in VASP unless another code is named, on r²SCAN+rVV10 structures that the learned potential PET-MAD searched, at 0 K with static nuclei. One-shot HSE06 is HSE06's energy and levels on r²SCAN+rVV10's orbitals, without self-consistency. Each member is in the lowest form that was found to keep its phase and its dopants' depth, and their sites in those needn't be alike. r²SCAN+rVV10's segregation energies, against 4 estimated from annealed surfaces (Y in ZrO2 and Al2O3, Ca in MgO and Mg in Al2O3): 143% off on average (our mark is 50%), and 3 are too large in size; 4 of 4 have the right sign. This missed our marks. Their trends across dopants, and the solution energies, are unchecked. A search with twice the effort, from another seed, found a lower form, by over 0.05 eV a cell, in 3 of 35 of the dopants' depths that keep their phase. The largest gain was 1.05 eV a cell, or 70% of their mean solution energy."], "members": [{"member": "HfO2", "r²SCAN+rVV10": 1.076, "r²SCAN": 1.101, "PBEsol": 1.015, "LDA": 0.924, "one-shot HSE06": 1.207}, {"member": "ZrO2", "r²SCAN+rVV10": 1.05, "r²SCAN": 1.076, "PBEsol": 1.006, "LDA": 0.923, "one-shot HSE06": 1.2}], "agreement": {"margin": 0.03, "all methods": {"on_each_member's_sign": {"agree": 2, "disagree": 0}, "on_each_pair's_order": {"agree": 0, "disagree": 0, "too_close_to_tell": 1}}, "r²SCAN against r²SCAN+rVV10": {"on_each_member's_sign": {"agree": 2, "disagree": 0}, "on_each_pair's_order": {"agree": 0, "disagree": 0, "too_close_to_tell": 1}, "mean_difference": 0.0255, "mean_absolute_difference_as_percent_of_the_mean_size": 2.4, "mean_absolute_difference_in_changes_between_members_as_percent_of_their_mean_size": null}, "PBEsol against r²SCAN+rVV10": {"on_each_member's_sign": {"agree": 2, "disagree": 0}, "on_each_pair's_order": {"agree": 0, "disagree": 0, "too_close_to_tell": 1}, "mean_difference": -0.0525, "mean_absolute_difference_as_percent_of_the_mean_size": 4.9, "mean_absolute_difference_in_changes_between_members_as_percent_of_their_mean_size": null}, "LDA against r²SCAN+rVV10": {"on_each_member's_sign": {"agree": 2, "disagree": 0}, "on_each_pair's_order": {"agree": 0, "disagree": 0, "too_close_to_tell": 1}, "mean_difference": -0.14, "mean_absolute_difference_as_percent_of_the_mean_size": 13.1, "mean_absolute_difference_in_changes_between_members_as_percent_of_their_mean_size": null}, "one-shot HSE06 against r²SCAN+rVV10": {"on_each_member's_sign": {"agree": 2, "disagree": 0}, "on_each_pair's_order": {"agree": 0, "disagree": 0, "too_close_to_tell": 1}, "mean_difference": 0.14, "mean_absolute_difference_as_percent_of_the_mean_size": 13.2, "mean_absolute_difference_in_changes_between_members_as_percent_of_their_mean_size": null}}}, {"quantity": "the solution energy in the top layer, against the dopants' and the host's own compounds and free H2O at 0 K, in eV for each atom of the first-named dopant", "methods_and_checks": ["Single points, in VASP unless another code is named, on r²SCAN+rVV10 structures that the learned potential PET-MAD searched, at 0 K with static nuclei. One-shot HSE06 is HSE06's energy and levels on r²SCAN+rVV10's orbitals, without self-consistency. Each member is in the lowest form that was found to keep its phase and its dopants' depth, and their sites in those needn't be alike. r²SCAN+rVV10's segregation energies, against 4 estimated from annealed surfaces (Y in ZrO2 and Al2O3, Ca in MgO and Mg in Al2O3): 143% off on average (our mark is 50%), and 3 are too large in size; 4 of 4 have the right sign. This missed our marks. Their trends across dopants, and the solution energies, are unchecked. A search with twice the effort, from another seed, found a lower form, by over 0.05 eV a cell, in 3 of 35 of the dopants' depths that keep their phase. The largest gain was 1.05 eV a cell, or 70% of their mean solution energy."], "members": [{"member": "HfO2", "r²SCAN+rVV10": 0.223, "r²SCAN": 0.26, "PBEsol": 0.314, "LDA": 0.258, "one-shot HSE06": 0.367}, {"member": "ZrO2", "r²SCAN+rVV10": 0.123, "r²SCAN": 0.169, "PBEsol": 0.096, "LDA": -0.099, "one-shot HSE06": 0.265}], "agreement": {"margin": 0.03, "all methods": {"on_each_member's_sign": {"agree": 1, "disagree": 1}, "on_each_pair's_order": {"agree": 1, "disagree": 0}}, "r²SCAN against r²SCAN+rVV10": {"on_each_member's_sign": {"agree": 2, "disagree": 0}, "on_each_pair's_order": {"agree": 1, "disagree": 0}, "mean_difference": 0.0415, "mean_absolute_difference_as_percent_of_the_mean_size": 24.0, "mean_absolute_difference_in_changes_between_members_as_percent_of_their_mean_size": 9.0}, "PBEsol against r²SCAN+rVV10": {"on_each_member's_sign": {"agree": 2, "disagree": 0}, "on_each_pair's_order": {"agree": 1, "disagree": 0}, "mean_difference": 0.032, "mean_absolute_difference_as_percent_of_the_mean_size": 34.1, "mean_absolute_difference_in_changes_between_members_as_percent_of_their_mean_size": 118.0}, "LDA against r²SCAN+rVV10": {"on_each_member's_sign": {"agree": 1, "disagree": 1}, "on_each_pair's_order": {"agree": 1, "disagree": 0}, "mean_difference": -0.0935, "mean_absolute_difference_as_percent_of_the_mean_size": 74.3, "mean_absolute_difference_in_changes_between_members_as_percent_of_their_mean_size": 257.0}, "one-shot HSE06 against r²SCAN+rVV10": {"on_each_member's_sign": {"agree": 2, "disagree": 0}, "on_each_pair's_order": {"agree": 1, "disagree": 0}, "mean_difference": 0.143, "mean_absolute_difference_as_percent_of_the_mean_size": 82.7, "mean_absolute_difference_in_changes_between_members_as_percent_of_their_mean_size": 2.0}}}, {"quantity": "the change in the top's vacuum level over the bottom's, with the dopants in the top layer, in eV", "methods_and_checks": ["Single points, in VASP unless another code is named, on r²SCAN+rVV10 structures that the learned potential PET-MAD searched, at 0 K with static nuclei. One-shot HSE06 is HSE06's energy and levels on r²SCAN+rVV10's orbitals, without self-consistency. Each member is in the lowest form that was found to keep its phase and its dopants' depth, and their sites in those needn't be alike. It hasn't been checked against measurements. A search with twice the effort, from another seed, found a lower form, by over 0.05 eV a cell, in 3 of 35 of the dopants' depths that keep their phase. The largest gain was 1.05 eV a cell, or 70% of their mean solution energy. With hydrogen on the faces, the levels depend on which of several nearly tied arrangements is lowest. In 33 of our first 94 watered films with several forms, those within 0.1 eV of each other differed by over 0.5 eV in the vacuum's step, and by up to 1.9 eV, or 30% of an ionisation energy. A doped film often has several nearly tied forms, and which is lowest can change the vacuum's step by 1 eV, or as much as its whole size."], "members": [{"member": "HfO2", "r²SCAN+rVV10": -0.18, "r²SCAN": -0.17, "PBEsol": -0.19, "LDA": -0.2}, {"member": "ZrO2", "r²SCAN+rVV10": -0.45, "r²SCAN": -0.45, "PBEsol": -0.43, "LDA": -0.44}], "agreement": {"margin": 0.05, "all methods": {"on_each_member's_sign": {"agree": 2, "disagree": 0}, "on_each_pair's_order": {"agree": 1, "disagree": 0}}, "r²SCAN against r²SCAN+rVV10": {"on_each_member's_sign": {"agree": 2, "disagree": 0}, "on_each_pair's_order": {"agree": 1, "disagree": 0}, "mean_difference": 0.005, "mean_absolute_difference_as_percent_of_the_mean_size": 1.6, "mean_absolute_difference_in_changes_between_members_as_percent_of_their_mean_size": 3.7}, "PBEsol against r²SCAN+rVV10": {"on_each_member's_sign": {"agree": 2, "disagree": 0}, "on_each_pair's_order": {"agree": 1, "disagree": 0}, "mean_difference": 0.005, "mean_absolute_difference_as_percent_of_the_mean_size": 4.8, "mean_absolute_difference_in_changes_between_members_as_percent_of_their_mean_size": 11.1}, "LDA against r²SCAN+rVV10": {"on_each_member's_sign": {"agree": 2, "disagree": 0}, "on_each_pair's_order": {"agree": 1, "disagree": 0}, "mean_difference": -0.005, "mean_absolute_difference_as_percent_of_the_mean_size": 4.8, "mean_absolute_difference_in_changes_between_members_as_percent_of_their_mean_size": 11.1}}}]}